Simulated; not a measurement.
{"formula": "Sr2Rh4AgSb3", "space_group": "P-4m2", "property": "plasma frequency and Fermi velocity", "method": {"name": "r²SCAN", "program": "The DFT code and BoltzTraP2 26.3.1", "known_error": "In our tests on 28 metals, its plasma frequencies missed the measured ones by 13% in the median and were mostly too high, most of all in the magnets Fe and FeSn, at 1.7 and 2.6 times the measured."}, "notes": ["BoltzTraP2 interpolated the bands from 105 irreducible k-points. The sums over the Fermi surface are at 300 K, without spin–orbit coupling. The plasma frequency is Drude's, unscreened. All electrons are taken to have one mean free path λ, which isn't calculated. Correlations that make electrons heavier are left out."], "values": {"plasma_frequency_eV": 3.27, "rms_fermi_velocity_1e5_m_per_s": 3.7, "resistivity_times_mean_free_path_1e-16_ohm_m2": 18.5, "lowest_plasma_frequency_eV": 2.82, "highest_plasma_frequency_eV": 3.47, "resistivity_times_mean_free_path_along_best_axis_1e-16_ohm_m2": 16.4, "resistivity_times_mean_free_path_along_worst_axis_1e-16_ohm_m2": 24.8}, "structure": {"cell": {"a": 4.439, "c": 10.933}, "sites": [["Sr", "2g", 0, 0.5, 0.2572], ["Rh", "1a", 0, 0, 0], ["Rh", "1b", 0.5, 0.5, 0], ["Rh", "2g", 0, 0.5, 0.6351], ["Ag", "1c", 0.5, 0.5, 0.5], ["Sb", "1d", 0, 0, 0.5], ["Sb", "2g", 0, 0.5, 0.8696]], "relaxed_in": "r²SCAN", "starting_structure": "a calculated one from the Alexandria database"}, "ground_state": {"method": "r²SCAN", "program": "dft", "energy_above_hull_meV_per_atom": 7, "magnetic_order": "none"}, "notes_on_the_results": {"notes": ["The plasma frequency is 3.47 eV in the ab plane and 2.82 along c, with a root mean square of 3.27. On their own k-mesh, these sums have 0.64 states per eV and atom at the Fermi level.", "The resistivity times λ is 16.4 × 10⁻¹⁶ Ω m² in the ab plane and 24.8 along c, with a harmonic mean of 18.5."]}, "run_times": {"this_property": ["r²SCAN single point with band energies (10 atoms, 200 k-points, bands at 50 k-points): 35 s on 4 vCPUs (AMD EPYC).", "r²SCAN single point with band energies, 2 runs (10 atoms, 200 k-points): 17 s (bands at 105 k-points) and 35 s (bands at 320 k-points) on 16 vCPUs (AMD EPYC).", "BoltzTraP2, band interpolation and Boltzmann transport, 2 runs (10 atoms, 8 bands): 3 s (50 irreducible k-points) and 4 s (105 irreducible k-points) on 4 vCPUs (AMD EPYC).", "Together these used 17 vCPU-minutes."]}}